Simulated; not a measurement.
{"formula": "PbCuInCl6", "space_group": "P-31c", "property": "orbital make-up of the electronic states", "method": {"name": "r²SCAN+rVV10, with Löwdin's projections of the states", "program": "our DFT code", "known_error": "In our tests on 61 crystals, our DFT code and VASP agreed within 0.05 eV on a centre and 1 point on a share nine times in ten, but another choice of orbitals often changes a share by 10 to 60% of itself, and typically moves a centre by 0.1 eV, or by 0.3 for an early metal's d and 0.7 for a metal's p."}, "notes": ["Our DFT code projects the states on free atoms' orbitals, made orthogonal by Löwdin's method, and our own script averages over energy, so counts and shares are approximate.", "A shell's centre is the mean energy of the middle 80% of its filled states, over all its element's atoms, and its marks are the means around their 10% and 90% points. Its count includes its share of the bonds, so a formally empty shell has one too.", "Energies are from the valence-band top, and states are counted down to −12 eV, or −17 for Pb 6s, Pb 6p, In 5s, In 5p and Cl 3p. A shell may have gaps between its marks, so its centre is a mean and needn't be a level. Weight in a distant band can pull a mark far out, and the centre too.", "The shares of the highest filled and the lowest empty state are means over any states that are degenerate with them. Those within 0.3 eV can differ, since a flatter band nearby can outweigh that state.", "The rest of the states lies in shells that aren't named, such as most elements' outer s, or in no orbital, as between the atoms. Most metals' empty p shells aren't projected on, so their neighbours' counts and shares take in part of that weight.", "These states are calculated without spin–orbit coupling, which would split In 5p and Pb 6p.", "The remaining notes are on the crystal's structure and ground state.", "r²SCAN binds monovalent Cu in halides too weakly against divalent Cu and the metal, by 0.3 to 0.5 eV for each Cu atom in our tests against measurement. So it makes the real CuCl, CuBr and CuI unstable, and halides with less Cu too stable.", "r²SCAN+rVV10 puts Cu's and Ag's filled d levels too high, so such a compound's gap is typically 1 to 2 eV too narrow, and can close.", "With spin–orbit coupling a gap in r²SCAN+rVV10 is usually too narrow, so it needn't be nearer the real one than the gap without."], "structure": {"cell": {"a": 6.501, "c": 12.376}, "sites": [["Pb", "2b", 0, 0, 0], ["Cu", "2c", "1/3", "2/3", 0.25], ["In", "2d", "2/3", "1/3", 0.25], ["Cl", "12i", 0.0036, 0.3659, 0.1349]], "relaxed_in": "r²SCAN+rVV10", "starting_structure": "a calculated one from the Alexandria database"}, "values": {"filled_shells": {"Pb 6s": {"electrons_per_atom": 1.9, "centre_eV": -8.06, "lower_mark_eV": -9.2, "upper_mark_eV": -2.8}, "Pb 6p": {"electrons_per_atom": 1.2, "centre_eV": null, "lower_mark_eV": null, "upper_mark_eV": -2.4}, "Cu 3d": {"electrons_per_atom": 9.8, "centre_eV": -0.6, "lower_mark_eV": -2.3, "upper_mark_eV": -0.1}, "In 5s": {"electrons_per_atom": 0.8, "centre_eV": -7.93, "lower_mark_eV": -15.3, "upper_mark_eV": -5.7}, "In 5p": {"electrons_per_atom": 1.4, "centre_eV": null, "lower_mark_eV": null, "upper_mark_eV": -4.5}, "Cl 3p": {"electrons_per_atom": 5.5, "centre_eV": -4.21, "lower_mark_eV": -6.0, "upper_mark_eV": -3.0}}, "shares_within_0.3_eV_of_the_valence_band_top_percent": {"Cu 3d": 80, "Cl 3p": 15, "Pb 6p": 2, "the rest": 2}, "shares_within_0.3_eV_of_the_conduction_band_bottom_percent": {"In 5s": 38, "Cl 3p": 27, "Pb 6p": 21, "Cu 3d": 2, "the rest": 11}, "shares_of_the_highest_filled_state_percent": {"Cu 3d": 76, "Cl 3p": 21, "Pb 6s": 1, "the rest": 1}, "shares_of_the_lowest_empty_state_percent": {"In 5s": 36, "Cl 3p": 26, "Pb 6p": 25, "Cu 3d": 3, "the rest": 10}}, "ground_state": {"method": "r²SCAN+rVV10", "program": "our DFT code", "energy_above_hull_meV_per_atom": 52, "magnetic_order": "none"}, "notes_on_the_results": {"notes": ["Part of Pb 6p lies far down, among the s bands, which pull its lower mark down to −14.7 eV, and can pull its centre too, which comes out at −5.75 eV, so neither is given as a value.", "Part of In 5p lies far down, among the s bands, which pull its lower mark down to −16.6 eV, and can pull its centre too, which comes out at −9.54 eV, so neither is given as a value."]}, "run_times": {"this_property": ["Our DFT code, r²SCAN+rVV10 single point with density of states (18 atoms, 75 k-points, 500-point k-mesh for the density of states): 45 s on 16 vCPUs (Intel Xeon)."]}}